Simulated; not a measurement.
{"formula": "Zn3P2S8", "space_group": "P-3m1", "property": "band gap", "method": {"name": "HSE06, without phonons or spin–orbit coupling, but for the values that name the coupling", "program": "dft", "known_error": "In our tests on 150 semiconductors to which it gave 1 to 4 eV, HSE06 missed the measured gap by 0.3 eV on average, and was up to about 1 eV too narrow in ionic ones."}, "notes": ["HSE06's band edges were sought on its k-mesh, at points where the ground state's bands lie at or near their edges, and where its own levels pointed to a narrower gap. So a place that symmetry doesn't fix is usually taken from those bands, and is only rough.", "Coordinates of k are in the reciprocal axes of the conventional cell."], "values": {"band_gap_eV": 2.95, "gap_type": "indirect", "valence_top_at": "Γ", "conduction_bottom_at": "near k = (0, 0, 0.33)", "least_direct_gap_eV": 2.98, "least_direct_gap_at": "Γ", "band_gap_with_spin_orbit_eV": 2.95}, "measured": ["Measured on Zn3(PS4)2 (cubic): band gap 3.3 eV.", "Measured on Zn3(PS4)2 (P-4n2): band gap 3.12 eV (optical)."], "structure": {"cell": {"a": 7.564, "c": 5.698}, "sites": [["Zn", "3e", 0.5, 0, 0], ["P", "2d", "1/3", "2/3", 0.3819], ["S", "2d", "1/3", "2/3", 0.7404], ["S", "6i", 0.1874, 0.8126, 0.2479]], "relaxed_in": "r²SCAN", "starting_structure": "a calculated one from the Open Quantum Materials Database"}, "ground_state": {"method": "r²SCAN", "program": "dft", "energy_above_hull_meV_per_atom": 83, "band_gap_eV": 2.17, "magnetic_order": "none"}, "notes_on_the_results": {"notes": ["Spin–orbit coupling doesn't change the gap in r²SCAN on this structure, and so is taken not to change HSE06's.", "The remaining notes are on the crystal's structure and ground state.", "The crystal lies 83 meV per atom above another structure of this formula, a measured one (COD 1531661) in space group P-4n2."]}, "run_times": {"this_property": ["HSE06 single point with band energies (13 atoms, 36 k-points, bands at 4 k-points): 11 s on 16 vCPUs (AMD EPYC).", "r²SCAN+SOC single point with band energies (13 atoms, 36 k-points, with a search for the band edges over many further k-points): 9 s on 16 vCPUs (Intel Xeon).", "Together these used 5.3 vCPU-minutes.", "Of these, the runs added for a study of the band edges with spin–orbit coupling (methods run: r²SCAN+SOC) used 2.4 vCPU-minutes.", "A calculation may also rest on runs that weren't added for it."]}}